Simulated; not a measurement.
{"formula": "YSc6Zr3", "space_group": "P2_1/m", "property": "relaxed structure and formation energy", "method": {"name": "r²SCAN", "program": "dft", "known_error": "On alloys and other crystals with few anions or none in our tests, it missed measured formation enthalpies by 0.05 eV per atom and volumes by 1.5% on average. Its competing phases and elements may have used any of our builds. Put on one zero, their energies agreed within 0.13 meV per atom in nine of ten, but about one magnetic run in fifty ended in another state."}, "notes": ["A learned potential took the relaxation's first steps, and DFT finished it. No distortion of lower symmetry was looked for, except any that an order of spins or orbitals brings, so the crystal may be unstable against one.", "The hull is built from a list of measured and predicted phases of these elements, in the same method. Most of those were relaxed by a learned potential and then loosely by DFT, which in a few left the potential's cell as it was.", "In our tests the cohesive energies of 22 transition metals missed by 0.4 eV per atom on average, and a compound carries its elements' errors in proportion.", "The states at the Fermi level are averaged over about 0.1 eV.", "A label such as Sc1 counts that element's sites, in the structure's order.", "The formation energy is relative to hcp Y (ferromagnetic in r²SCAN, unlike the real metal; the moments lower that metal by about 40 meV per Y atom), hcp Sc (ferromagnetic in r²SCAN, unlike the real metal; the moments lower that metal by about 40 meV per Sc atom) and ω-Zr (lower in r²SCAN than its usual form).", "Our list of phases has no other structure of this formula, so none was compared."], "caution": "Some of these results are doubtful; see the notes after them.", "structure": {"cell": {"a": 12.123, "b": 3.227, "c": 13.119, "beta": 99.73}, "sites": [["Y", "2e", 0.0394, 0.25, 0.2216], ["Sc", "2e", 0.1345, 0.25, 0.9907], ["Sc", "2e", 0.3461, 0.25, 0.6166], ["Sc", "2e", 0.5026, 0.25, 0.1891], ["Sc", "2e", 0.7156, 0.25, 0.796], ["Sc", "2e", 0.7785, 0.25, 0.2123], ["Sc", "2e", 0.8047, 0.25, 0.5712], ["Zr", "2e", 0.0731, 0.25, 0.5913], ["Zr", "2e", 0.4302, 0.25, 0.4065], ["Zr", "2e", 0.6153, 0.25, 0.0004]], "relaxed_in": "r²SCAN", "before_relaxation": {"source": "a calculated one from the Alexandria database", "space_group": "P2_1/m", "cell": {"a": 11.946, "b": 3.217, "c": 13.096, "beta": 100.1}, "sites": [["Y", "2e", 0.0375, 0.25, 0.2238], ["Sc", "2e", 0.1343, 0.25, 0.9889], ["Sc", "2e", 0.3475, 0.25, 0.6165], ["Sc", "2e", 0.4997, 0.25, 0.1885], ["Sc", "2e", 0.72, 0.25, 0.7962], ["Sc", "2e", 0.7765, 0.25, 0.215], ["Sc", "2e", 0.8044, 0.25, 0.5703], ["Zr", "2e", 0.0749, 0.25, 0.5946], ["Zr", "2e", 0.4264, 0.25, 0.4045], ["Zr", "2e", 0.6189, 0.25, 0.0023]]}}, "values": {"formation_energy_eV_per_atom": 0.106, "energy_above_hull_meV_per_atom": 113, "cohesive_energy_eV_per_atom": 4.43, "band_gap_eV": 0.0, "states_at_fermi_level_per_eV_per_atom": 1.22, "unenhanced_sommerfeld_coefficient_mJ_per_K2_per_mol_of_atoms": 2.87, "density_g_per_cm3": 4.15, "volume_Å3_per_atom": 25.29, "magnetic_order": "antiferromagnetic", "kind_of_order_is_decided_in_this_method": false, "net_moment_μB_per_formula_unit": 0.0, "dimensions_of_bonding": 3, "is_polar": false, "nearest_neighbours_Å": {"Sc–Zr": 3.02, "Sc–Sc": 3.13, "Y–Sc": 3.14, "Zr–Zr": 3.17}, "neighbours": {"Y": "8 Sc at 3.14 to 3.58 Å, 2 Y at 3.23 Å and 2 Zr at 3.41 Å [anticuboctahedron]", "Sc1": "8 Sc at 3.23 to 3.68 Å, 3 Y (1 at 3.42 and 2 at 3.58 Å) and 2 Zr at 3.42 Å", "Sc2": "4 Zr (1 at 3.10, 2 at 3.21 and 1 at 3.27 Å) and 8 Sc at 3.23 to 3.33 Å [anticuboctahedron]", "Sc3": "4 Zr (1 at 3.02, 2 at 3.10 and 1 at 3.12 Å) and 7 Sc at 3.13 to 3.31 Å", "Sc4": "3 Zr (1 at 3.13 and 2 at 3.35 Å), 7 Sc at 3.13 to 3.47 Å and 2 Y at 3.42 Å [cuboctahedron]", "Sc5": "3 Zr (1 at 3.13 and 2 at 3.30 Å), 1 Y at 3.14 Å and 7 Sc at 3.23 to 3.43 Å", "Sc6": "5 Zr (1 at 3.22, 2 at 3.23 and 2 at 3.33 Å), 5 Sc (2 at 3.23, 2 at 3.24 and 1 at 3.31 Å) and 2 Y at 3.44 Å [anticuboctahedron]", "Zr1": "4 Zr (2 at 3.17 and 2 at 3.23 Å), 6 Sc at 3.22 to 3.30 Å and 2 Y at 3.41 Å [cuboctahedron]", "Zr2": "8 Sc at 3.10 to 3.35 Å and 4 Zr (2 at 3.18 and 2 at 3.23 Å) [cuboctahedron]", "Zr3": "7 Sc at 3.02 to 3.42 Å and 4 Zr at 3.23 Å"}, "lowest_mixture_of_other_formulas": [{"formula": "Sc", "share_of_atoms": 0.562}, {"formula": "ScZr8", "space_group": "P6/mmm", "share_of_atoms": 0.338, "formation_energy_eV_per_atom": -0.02, "structure_is_by_analogy": true}, {"formula": "Y", "share_of_atoms": 0.1}], "energy_above_that_mixture_meV_per_atom": 113}, "notes_on_the_results": {"notes": ["The magnetic order is undecided, since the lowest states are too close to rank with confidence. DFT often gives a metal weak moments that the real one lacks, so this one's may not be real."]}, "run_times": {"relaxation_and_ground_state": ["The learned potential PET-MAD, first guess at the structure, which DFT may not use (20 atoms): 19 s on 4 vCPUs (AMD EPYC).", "r²SCAN single point (20 atoms, 24 k-points, spin-polarised): 3.7 min on 4 vCPUs (Intel Xeon).", "r²SCAN single point, 62 runs: from 26 s (20 atoms, 96 k-points, light settings) to 11 min (40 atoms, 54 k-points, spin-polarised, light settings) on 16 vCPUs, summing to 3.7 h.", "r²SCAN relaxation, 3 runs (spin-polarised, 5 steps): from 2.6 min (20 atoms, 72 k-points) to 5.8 min (40 atoms, 40 k-points) on 16 vCPUs (Intel Xeon), summing to 11 min.", "r²SCAN single point with band energies (40 atoms, 96 k-points, bands at 84 k-points, spin-polarised): 7.8 min on 16 vCPUs (Intel Xeon).", "Together these used 64 vCPU-hours."]}}